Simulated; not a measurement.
{"title": "Selective deposition: HfCl₄ [hafnium tetrachloride] on a layer of the inhibitor HCOOH [formic acid] on amorphous Si₃N₄ with 4.3 NH₂ and 4.3 NH per nm²", "layer": {"each_molecule_binds_by": "HCOOH + NH₂* → CHO₂* + NH₃", "molecules_in_the_full_cell": 5, "molecules_per_nm2": 4.3, "note": "The layer is taken as given here, whether or not it would form and last at a process's temperature."}, "notation": "A star marks what is bound to the surface, and an inhibitor's group is written as its formula in square brackets.", "series": [{"series": "Selective deposition: HfCl₄ [hafnium tetrachloride] on a layer of HCOOH [formic acid] on each surface", "what_changes": "the surface"}, {"series": "Selective deposition: each precursor on a layer of HCOOH [formic acid] on amorphous Si₃N₄ with 4.3 NH₂ and 4.3 NH per nm²", "what_changes": "the precursor"}, {"series": "Selective deposition: HfCl₄ [hafnium tetrachloride] on a layer of each inhibitor on amorphous Si₃N₄ with 4.3 NH₂ and 4.3 NH per nm²", "what_changes": "the inhibitor"}], "method": {"slab": "The slab was cut from a glass that learned NEP potentials quenched from the melt, and that r²SCAN+rVV10 relaxed to zero stress. Its lower part is held, and the cut bonds there are capped with H. The learned PET-MAD-S 1.6 annealed both the glass and the slab's top, and r²SCAN+rVV10 then chose among several forms. Learned potentials proposed the layer's packing. For this record DFT relaxed all but the 39 held atoms of the slab's 110 (Si₃₁C₅H₂₃N₄₁O₁₀), in a periodic cell of 10.73 by 10.87 Å at 87° (1.16 nm²) that is 25 Å high. Those atoms and that height are the full layer's.", "dft": "Plane-wave PAW DFT, with a cutoff of 540 eV (around which the plane waves fade out), the Γ point alone, Gaussian smearing of 0.01 eV and a dipole correction. Each gas is one molecule in a box, at the same cutoff. Structures were converged on r²SCAN+rVV10's own forces, to 0.05 eV/Å, or at worst 0.1, unless a doubt says otherwise, by our optimiser, in which a learned potential only chooses the next point. Each energy is then a single point with a search for lower electronic states, magnetic ones included. The values in HSE06-D3(BJ), optB88-vdW, rev-vdW-DF2 and ωB97M-V are such single points on r²SCAN+rVV10's structures, and not those methods' own minima or saddles.", "search": "The structures were proposed by the potential PET-MAD (PET-MAD-S 1.6, learned from r²SCAN without spin), with D3(BJ) added. For binding, the whole precursor was dropped on the layer from up to 32 starts, and the lowest were briefly annealed with the layer. A reaction's own start counts as bound too, unless the potential's way in to it has a hump that would hinder it. A lower start behind such a hump is noted, or listed as a reaction if it binds by over 1.8 eV. Each search's energies count from the lowest, in DFT, of a few forms of the layer alone, among them any lower one that it had itself made. These reactions were searched, unless a note says otherwise: the sort that is fastest on the clean face and up to two others, at the roomiest places that the layer leaves, and the likeliest of a few sorts of attack on the inhibitor. For each, the precursor was lowered into the layer from up to 32 starts, held with its bonds half made, and annealed. The lowest structures were climbed to saddles, or scanned along those bonds. Where the top was low, the precursor was also drawn back out by stages, to look for a higher point on its way in. DFT then converged the best path's top and its products, but didn't follow the path between them. A saddle has a negative curvature in DFT along the reacting bonds, and may have soft unstable motions besides. Where none was reached, the top is a structure that springs held, without the springs' energy, which can lie above or below the true saddle. Where the way in has a top too, the values are for the one whose free energy at 500 K is estimated to be higher, and each rate takes whichever is higher by its own method and temperature. A second learned potential also annealed some of the best structures, and its structure is used where DFT found that clearly lower. A lower pose or path, or another reaction altogether, may exist.", "states": "All of these are r²SCAN+rVV10's, unless a key names another method. An atom's number is its place in the cell, and a bonded neighbour is any atom within about 1.3 times the sum of the covalent radii, which at a saddle can be a mere contact. Energies count from the surface before the step, with any arriving gas far away. A slab's gap and edges are those of the whole thin slab at its k-points, surface states and underside included, so they aren't the material's own. The dipole is the whole cell's, and is positive where its positive end is on top. The room above a site is the mean distance to the inhibitors' nearest heavy atom from points 1.5, 3 and 4.5 Å above it, each counted up to 6 Å. Positions are those of the precursor and the atoms that hold it, with the vacuum along +z.", "rates": "Rates are by transition-state theory, from each named method's energies on r²SCAN+rVV10's structures, with a value for each temperature. The spread is the range of the methods' logarithms. rev-vdW-DF2 and optB88-vdW are close kin, so their agreement shows little. Gases are ideal, with their translation, rigid rotation, symmetry number and spin. Calculated vibrations are r²SCAN+rVV10's harmonic ones, of the whole molecule and of the surface's light atoms that it engages. A small imaginary one counts as real, and any under 50 cm⁻¹ is raised to that. Vibrations from the clean face are r²SCAN+rVV10's harmonic ones for the same sort of state without the inhibitor, so they leave out any entropy that crowding takes. Estimated vibrations come from a rule of ours, which turns a gas's rigid motions into soft vibrations and is fitted to calculated ones, so their prefactors are only typical ones. On 919 calculated states, most of them outside that fit, it misses the free energy's thermal part by 12% on average (about 13-fold in a rate at 280 °C), and by far more with bulky ligands, so it's shifted to match a like calculated state where there is one. Every site is taken to cover 0.2 nm², to match the calculated one, to ignore its neighbours and to trap each molecule that strikes it while it's empty. Desorption follows from that by detailed balance. “At once” marks a constant over kT/h, about 10¹³ s⁻¹, where this theory fails and no spread is given. A reaction's rate is how fast an unreacted site is converted for good, if that were its only reaction. A product can fall back until its by-product leaves, or until a further step uses it up, which is assumed to take a second. Only the time that a site spends unreacted is counted, so a rate can exceed that step's. The rate includes the wait for a molecule, so it can't exceed the collisions, and methods that all reach that limit may still differ on the barrier. Tunnelling, other conformers and a weakly bound molecule's free gliding are left out, so the spread isn't the whole error. These are single steps on an ideal face, and not rates of growth."}, "known_errors": ["This method's transition states missed our check against measurements: r²SCAN+rVV10 put 18 of 19, mostly of small molecules on silicon and metals, lower against the gas than experiments do, and was off by 0.38 eV on average (76% of their mean size, or 3.7 decades in a rate at 250 °C), and rev-vdW-DF2 by 0.30 eV (59%). A second check judged r²SCAN+rVV10's mean errors by pass marks that we fixed beforehand. Its measurements are mostly of small molecules, and its desorptions mostly of weakly bound ones, near 200 K. The 55 free-energy barriers to desorption from metals were 22% off, mostly too high, which passes, but is no better than guessing one value for all (rev-vdW-DF2 was 30% off, mostly too low, and misses). Without Au and Ag r²SCAN+rVV10's error is 32%, which would miss. The 31 on bare oxides and graphite were 18% off, which passes (rev-vdW-DF2 was 29% off, and misses). The 20 prefactors of desorption were 1.5 decades off, mostly too high, which only just passes, but is no better than guessing one value for all. The 16 free-energy barriers to a first reaction on metals were 26% off, mostly too low, which misses (rev-vdW-DF2 was 26% off, mostly too low, and misses). The 14 free-energy barriers to a layer's decomposition on metals were 51% off, mostly too high, which misses, and is no better than guessing one value for all (rev-vdW-DF2 was 50% off, and misses). The worst was four times too high, in a perfect layer that left its fragments no free site, and 3 more layers gave no value. The 10 chances that a precursor reacts at a collision were 4.2 decades off, too high in 8, which misses, and is no better than guessing one value for all (rev-vdW-DF2 was 4.0 decades off, too high in 8, and misses). About half of those references are our estimates from the dose that saturates a face, whereas the calculation is for its best site. The 12 chances that H₂ or CH₄ reacts at a collision with a metal were 1.6 decades off, too high in 12, which passes (rev-vdW-DF2 was 1.0 decades off, too high in 10, and passes). The 43 full layers' densities were 27% off, which misses. On metals the outcome was right for 42 of 43 molecules that react on heating, and 18 of 27 that leave whole, which misses. Another 5 of its slowest cases hadn't ended. No rate was checked for a precursor of Mo, Ru or Hf, on a native oxide, or for any precursor on a layer.", "The layer is one packing in a small periodic cell, on an ideal slab, and a missing molecule repeats in every cell. A real layer has a range of gaps, and boundaries and dirt, and can spread aside to make room. A co-reactant can also change it, as by hydrolysing a silane's remaining ligands. So these numbers don't say whether a real film grows. No barrier in a layer has been checked against a measurement.", "Forty cases on layers were searched again, from another seed and with twice the effort. In r²SCAN+rVV10, 76 bound states moved by 0.06 eV on average (5% of the binding), and three were lower by 0.2 to 0.9 eV. 126 reactions' tops moved by 0.15 eV (13% of their mean distance from the gas's level): 12 were lower by 0.2 to 1.3 eV, and 14 higher by 0.2 to 1.0. So the fastest rate at 250 °C moved over a hundredfold on 17 of 75 faces. Both searches share their potentials and their rules for sites, and can miss the same path.", "Outside the rates, energies are electronic ones, extrapolated to no smearing, with no zero-point, thermal or entropy terms and no spin–orbit coupling. They hold for this slab and coverage, and the slab's size wasn't varied for this case.", "These are calculated steps on ideal slabs, and no forecast of whether or where a film grows, even where the methods agree. A rule that we built on such steps called 22 of 50 published cases of selective deposition rightly (44%), where always saying “no selectivity” gets 25.", "The Si₃N₄ slab isn't in its lowest form. The values here count from the slab as it was prepared, unless they say otherwise."], "doubts": ["This is one patch of 1.2 nm² of one glass, whose sites differ from each other and from other patches'. Its top has tetrahedra that share an edge, which may be unusually reactive."], "on_the_full_layer": {"the_layer_alone": {"room_above_the_roomiest_site_Å": 3.7, "gap_eV": {"r²SCAN+rVV10": 3.99, "HSE06-D3(BJ)": 4.94}, "band_edges_from_the_vacuum_eV": {"r²SCAN+rVV10": {"highest_filled": -6.11, "lowest_empty": -2.12}, "HSE06-D3(BJ)": {"highest_filled": -6.74, "lowest_empty": -1.8}}, "dipole_e_Å": -0.54}, "binding": {"value": {"quantity": "adsorption energy of the whole precursor, which is negative where it binds", "eV": {"r²SCAN+rVV10": -1.64, "HSE06-D3(BJ)": -1.67, "optB88-vdW": -1.57, "rev-vdW-DF2": -1.37, "ωB97M-V": -1.77}, "agreement": "The slab's 5 methods with dispersion agree on the sign, and span 0.40 eV, or 24% of r²SCAN+rVV10's value."}, "held_by": "bonding of its Hf to an inhibitor's O and hydrogen bonding of its Cl to the face's H", "shortest_distances_Å": {"its Cl to the face's H": 2.35, "its Hf to an inhibitor's O": 2.26}, "height_of_its_Hf_above_the_undisturbed_layer's_highest_heavy_atom_Å": 1.2, "bader_charge_of_the_bound_molecule_e": -0.07}, "reactions": [{"sort": "exchange of its Cl with the face's N–H", "equation": "N–H* + HfCl₄ → N–HfCl₃* + HCl", "outcome": "DFT converged a saddle, which in the learned potential leads from the whole precursor to the products. On the way in between the inhibitors, the potential found no hump that lay above both its own top of the reaction and a level 1.1 eV under the gas.", "values": [{"quantity": "energy of the saddle, from the layer and the gas apart", "eV": {"r²SCAN+rVV10": 0.25, "HSE06-D3(BJ)": 0.08, "optB88-vdW": 0.15, "rev-vdW-DF2": 0.37, "ωB97M-V": 0.24}, "agreement": "The slab's 5 methods with dispersion agree on the sign, and span 0.29 eV, or 116% of r²SCAN+rVV10's value."}, {"quantity": "barrier, from the bound precursor to the saddle", "eV": {"r²SCAN+rVV10": 1.89, "HSE06-D3(BJ)": 1.75, "optB88-vdW": 1.72, "rev-vdW-DF2": 1.73, "ωB97M-V": 2.01}, "agreement": "The slab's 5 methods with dispersion span 0.29 eV, or 15% of r²SCAN+rVV10's value."}, {"quantity": "that top less the same reaction's on the clean face, each from its own reactants apart, in its own cell and at its own best site, which needn't be the same one", "eV": {"r²SCAN+rVV10": 1.54, "HSE06-D3(BJ)": 1.58, "optB88-vdW": 1.37, "rev-vdW-DF2": 1.44, "ωB97M-V": 1.56}, "agreement": "The slab's 5 methods with dispersion agree on the sign, and span 0.21 eV, or 14% of r²SCAN+rVV10's value."}, {"quantity": "reaction energy with its last product in the gas, from the layer and the gas apart", "eV": {"r²SCAN+rVV10": 0.25, "HSE06-D3(BJ)": 0.01, "optB88-vdW": 0.09, "rev-vdW-DF2": 0.27, "ωB97M-V": 0.14}, "agreement": "The slab's 5 methods with dispersion agree on the sign, and span 0.26 eV, or 104% of r²SCAN+rVV10's value."}], "states": [{"state": "the reaction's top", "energy_eV": 0.25, "lengths_Å": {"H90–Cl112": 1.4, "Hf111–N72": 2.06, "N72–H90": 1.62, "Hf111–Cl112": 2.79}, "height_of_its_Hf_above_the_undisturbed_layer's_highest_heavy_atom_Å": -0.1, "bonded_neighbours_Å": {"N72": "Si69 1.79, Si59 1.79, Hf111 2.06", "H90": "Cl112 1.40", "Hf111": "N72 2.06, Cl113 2.32, Cl115 2.33, Cl114 2.34, Cl112 2.79", "Cl112": "H90 1.40, Hf111 2.79"}, "bader_charges_e": {"N72": -2.1, "H90": 0.39, "Hf111": 2.44, "Cl112": -0.47}, "gap_eV": {"r²SCAN+rVV10": 3.6, "HSE06-D3(BJ)": 4.59}, "dipole_e_Å": -0.92}, {"state": "the surface without what leaves", "energy_eV": 0.25, "lengths_Å": {"Hf111–N72": 1.96}, "height_of_its_Hf_above_the_undisturbed_layer's_highest_heavy_atom_Å": -0.2, "bonded_neighbours_Å": {"N72": "Si69 1.76, Si59 1.77, Hf111 1.96", "Hf111": "N72 1.96, Cl113 2.32, Cl114 2.32, Cl115 2.33"}, "bader_charges_e": {"N72": -2.13, "Hf111": 2.41}, "gap_eV": {"r²SCAN+rVV10": 3.93, "HSE06-D3(BJ)": 4.89}, "dipole_e_Å": -0.8}], "positions_Å": {"the reaction's top": "Si59 -0.10 8.56 12.40; Si69 2.13 9.37 12.82; N72 0.82 8.82 13.91; H90 -0.42 9.60 14.61; Hf111 1.21 8.50 15.91; Cl112 -1.32 9.67 15.68; Cl113 0.22 6.61 16.80; Cl114 3.46 7.93 15.63; Cl115 1.56 10.30 17.36"}, "notes_on_the_results": {"doubts": ["In DFT its products didn't keep the equation's bonds while they lay together on the surface, so only their energy apart is given."]}}, {"sort": "an attack at the O that anchors the inhibitor, with a ligand going to the face's Si", "equation": "[CHO₂]* + HfCl₄ → Cl* + [CHO₂]HfCl₃", "outcome": "DFT converged a saddle, which in the learned potential leads from the whole precursor to the products. On the way in between the inhibitors, the potential found no hump that lay above both its own top of the reaction and a level 1.1 eV under the gas.", "values": [{"quantity": "energy of the saddle, from the layer and the gas apart", "eV": {"r²SCAN+rVV10": 0.48, "HSE06-D3(BJ)": 0.25, "optB88-vdW": 0.43, "rev-vdW-DF2": 0.6, "ωB97M-V": 0.3}, "agreement": "The slab's 5 methods with dispersion agree on the sign, and span 0.35 eV, or 73% of r²SCAN+rVV10's value."}, {"quantity": "barrier, from the bound precursor to the saddle", "eV": {"r²SCAN+rVV10": 2.12, "HSE06-D3(BJ)": 1.92, "optB88-vdW": 2.0, "rev-vdW-DF2": 1.96, "ωB97M-V": 2.07}, "agreement": "The slab's 5 methods with dispersion span 0.20 eV, or 9% of r²SCAN+rVV10's value."}, {"quantity": "reaction energy with all the products on the surface, from the layer and the gas apart", "eV": {"r²SCAN+rVV10": -0.78, "HSE06-D3(BJ)": -0.94, "optB88-vdW": -0.8, "rev-vdW-DF2": -0.59, "ωB97M-V": -0.91}, "agreement": "The slab's 5 methods with dispersion agree on the sign, and span 0.35 eV, or 45% of r²SCAN+rVV10's value."}, {"quantity": "reaction energy with its last product in the gas, from the layer and the gas apart", "eV": {"r²SCAN+rVV10": 0.2, "HSE06-D3(BJ)": 0.17, "optB88-vdW": 0.24, "rev-vdW-DF2": 0.19, "ωB97M-V": 0.23}, "agreement": "The slab's 5 methods with dispersion agree on the sign, and span 0.07 eV, or 35% of r²SCAN+rVV10's value."}], "states": [{"state": "the reaction's top", "energy_eV": 0.48, "lengths_Å": {"Hf111–O101": 2.17, "Cl112–Si71": 2.18, "Hf111–Cl112": 3.03, "O101–Si71": 1.92}, "height_of_its_Hf_above_the_undisturbed_layer's_highest_heavy_atom_Å": -0.2, "bonded_neighbours_Å": {"Si71": "N66 1.81, N58 1.84, N70 1.86, O101 1.92, Cl112 2.18", "O101": "C100 1.36, Si71 1.92, Hf111 2.17", "Hf111": "O101 2.17, Cl113 2.31, Cl115 2.32, Cl114 2.39, Cl112 3.03, N70 2.48, N72 2.79", "Cl112": "Si71 2.18, Hf111 3.03"}, "bader_charges_e": {"Si71": 3.13, "O101": -1.37, "Hf111": 2.49, "Cl112": -0.74}, "gap_eV": {"r²SCAN+rVV10": 3.89, "HSE06-D3(BJ)": 4.88}, "dipole_e_Å": -1.08}, {"state": "the products on the surface", "energy_eV": -0.78, "lengths_Å": {"Hf111–O101": 2.17, "Cl112–Si71": 2.04, "Hf111–Cl112": 3.95, "O101–Si71": 3.78}, "height_of_its_Hf_above_the_undisturbed_layer's_highest_heavy_atom_Å": 0.2, "bonded_neighbours_Å": {"Si71": "N66 1.73, N70 1.76, N58 1.79, Cl112 2.04", "O101": "C100 1.28, Hf111 2.17", "Hf111": "O101 2.17, O99 2.25, N72 2.31, Cl113 2.34, Cl115 2.34, Cl114 2.52, C100 2.56", "Cl112": "Si71 2.04"}, "bader_charges_e": {"Si71": 3.14, "O101": -1.25, "Hf111": 2.55, "Cl112": -0.78}, "gap_eV": {"r²SCAN+rVV10": 3.93, "HSE06-D3(BJ)": 4.9}, "dipole_e_Å": -1.14}, {"state": "the surface without what leaves", "energy_eV": 0.2, "lengths_Å": {"Cl112–Si71": 2.06}, "bonded_neighbours_Å": {"Si71": "N66 1.74, N70 1.76, N58 1.80, Cl112 2.06", "Cl112": "Si71 2.06"}, "bader_charges_e": {"Si71": 3.14, "Cl112": -0.79}, "gap_eV": {"r²SCAN+rVV10": 3.83, "HSE06-D3(BJ)": 4.86}, "dipole_e_Å": -0.33}]}], "rates": {"celsius": [150, 250, 350], "gas_pressure_Pa": 10, "log10_collisions_with_a_site_per_second": [4.2, 4.1, 4.1], "the_whole_molecule": {"vibrations": "estimated", "entropy_of_adsorption_J_per_mol_K_at_250_C_and_1_bar": -176, "desorption": {"log10_prefactor_per_second_at_250_C": 17.1, "arrhenius_activation_energy_eV_at_250_C": {"r²SCAN+rVV10": 1.65, "rev-vdW-DF2": 1.38, "optB88-vdW": 1.58, "HSE06-D3(BJ)": 1.68, "ωB97M-V": 1.78}, "log10_rate_constant_per_second": {"r²SCAN+rVV10": [-2.6, 1.2, 3.7], "rev-vdW-DF2": [0.7, 3.8, 5.9], "optB88-vdW": [-1.7, 1.9, 4.3], "HSE06-D3(BJ)": [-2.9, 0.9, 3.5], "ωB97M-V": [-4.1, -0.1, 2.7], "spread": [4.8, 3.9, 3.2]}}, "log10_share_of_sites_taken_if_it_did_not_react": {"r²SCAN+rVV10": [0.0, 0.0, -0.2], "rev-vdW-DF2": [0.0, -0.2, -1.9], "optB88-vdW": [0.0, 0.0, -0.4], "HSE06-D3(BJ)": [0.0, 0.0, -0.1], "ωB97M-V": [0.0, 0.0, 0.0], "spread": [0.0, 0.2, 1.9]}}, "reactions": [{"equation": "N–H* + HfCl₄ → N–HfCl₃* + HCl", "vibrations": "calculated and from the clean face and estimated", "over_its_transition_state_from_the_bound_molecule": {"log10_prefactor_per_second_at_250_C": 13.1, "arrhenius_activation_energy_eV_at_250_C": {"r²SCAN+rVV10": 1.88, "rev-vdW-DF2": 1.72, "optB88-vdW": 1.71, "HSE06-D3(BJ)": 1.74, "ωB97M-V": 2.0}, "log10_rate_constant_per_second": {"r²SCAN+rVV10": [-9.3, -5.0, -2.1], "rev-vdW-DF2": [-7.4, -3.5, -0.8], "optB88-vdW": [-7.2, -3.3, -0.7], "HSE06-D3(BJ)": [-7.6, -3.6, -0.9], "ωB97M-V": [-10.7, -6.1, -3.0], "spread": [3.5, 2.8, 2.3]}}, "log10_chance_that_a_colliding_molecule_reacts_before_it_leaves": {"r²SCAN+rVV10": [-6.7, -6.2, -5.8], "rev-vdW-DF2": [-8.1, -7.3, -6.8], "optB88-vdW": [-5.5, -5.2, -5.0], "HSE06-D3(BJ)": [-4.7, -4.5, -4.4], "ωB97M-V": [-6.5, -6.1, -5.7], "spread": [3.4, 2.8, 2.4]}, "log10_rate_per_site_per_second_if_it_were_the_only_reaction": {"r²SCAN+rVV10": [-9.3, -5.0, -2.3], "rev-vdW-DF2": [-7.4, -3.7, -2.7], "optB88-vdW": [-7.2, -3.3, -1.1], "HSE06-D3(BJ)": [-7.6, -3.6, -1.0], "ωB97M-V": [-10.7, -6.1, -3.1], "spread": [3.5, 2.8, 2.1]}}, {"equation": "[CHO₂]* + HfCl₄ → Cl* + [CHO₂]HfCl₃, where the inhibitor's group is in square brackets", "vibrations": "calculated and estimated", "over_its_transition_state_from_the_bound_molecule": {"log10_prefactor_per_second_at_250_C": 11.8, "log10_rate_constant_per_second": {"r²SCAN+rVV10": [-14.7, -9.6, -6.2], "rev-vdW-DF2": [-12.8, -8.1, -4.9], "optB88-vdW": [-13.3, -8.5, -5.2], "HSE06-D3(BJ)": [-12.3, -7.7, -4.6], "ωB97M-V": [-14.1, -9.2, -5.8], "spread": [2.4, 1.9, 1.6]}}, "log10_rate_per_site_per_second_if_it_were_the_only_reaction": {"r²SCAN+rVV10": [-14.7, -9.6, -6.3], "rev-vdW-DF2": [-12.8, -8.3, -6.8], "optB88-vdW": [-13.3, -8.5, -5.7], "HSE06-D3(BJ)": [-12.3, -7.7, -4.7], "ωB97M-V": [-14.1, -9.2, -5.8], "spread": [2.4, 1.9, 2.1]}}]}}, "on_the_layer_with_one_molecule_missing": {"the_layer_alone": {"room_above_the_roomiest_site_Å": 3.7, "gap_eV": {"r²SCAN+rVV10": 4.05, "HSE06-D3(BJ)": 5.06}, "band_edges_from_the_vacuum_eV": {"r²SCAN+rVV10": {"highest_filled": -5.9, "lowest_empty": -1.85}, "HSE06-D3(BJ)": {"highest_filled": -6.53, "lowest_empty": -1.47}}, "dipole_e_Å": -0.39}, "binding": {"value": {"quantity": "adsorption energy of the whole precursor, which is negative where it binds", "eV": {"r²SCAN+rVV10": -1.58, "HSE06-D3(BJ)": -1.54, "optB88-vdW": -1.5, "rev-vdW-DF2": -1.29, "ωB97M-V": -1.67}, "agreement": "The slab's 5 methods with dispersion agree on the sign, and span 0.38 eV, or 24% of r²SCAN+rVV10's value."}, "held_by": "bonding of its Hf to an inhibitor's O", "shortest_distances_Å": {"its Hf to an inhibitor's O": 2.24}, "height_of_its_Hf_above_the_undisturbed_layer's_highest_heavy_atom_Å": 1.2, "bader_charge_of_the_bound_molecule_e": -0.06}, "reactions": [{"sort": "exchange of its Cl with the face's N–H", "equation": "N–H* + HfCl₄ → N–HfCl₃* + HCl", "outcome": "DFT converged a saddle, which in the learned potential leads from the whole precursor to the products. On the way in between the inhibitors, the potential found no hump that lay above both its own top of the reaction and a level 1.1 eV under the gas.", "values": [{"quantity": "energy of the saddle, from the layer and the gas apart", "eV": {"r²SCAN+rVV10": -0.03, "HSE06-D3(BJ)": -0.05, "optB88-vdW": -0.01, "rev-vdW-DF2": 0.19, "ωB97M-V": -0.05}, "agreement": "The slab's 5 methods with dispersion disagree on the sign, and span 0.24 eV."}, {"quantity": "barrier, from the bound precursor to the saddle", "eV": {"r²SCAN+rVV10": 1.55, "HSE06-D3(BJ)": 1.49, "optB88-vdW": 1.49, "rev-vdW-DF2": 1.47, "ωB97M-V": 1.62}, "agreement": "The slab's 5 methods with dispersion span 0.15 eV, or 10% of r²SCAN+rVV10's value."}, {"quantity": "that top less the same reaction's on the clean face, each from its own reactants apart, in its own cell and at its own best site, which needn't be the same one", "eV": {"r²SCAN+rVV10": 1.26, "HSE06-D3(BJ)": 1.45, "optB88-vdW": 1.21, "rev-vdW-DF2": 1.26, "ωB97M-V": 1.28}, "agreement": "The slab's 5 methods with dispersion agree on the sign, and span 0.24 eV, or 19% of r²SCAN+rVV10's value."}, {"quantity": "reaction energy with all the products on the surface, from the layer and the gas apart", "eV": {"r²SCAN+rVV10": -0.18, "HSE06-D3(BJ)": -0.27, "optB88-vdW": -0.22, "rev-vdW-DF2": 0.01, "ωB97M-V": -0.33}, "agreement": "The slab's 5 methods with dispersion lie on both sides of zero, and span 0.34 eV, or 189% of r²SCAN+rVV10's value."}, {"quantity": "reaction energy with its last product in the gas, from the layer and the gas apart", "eV": {"r²SCAN+rVV10": 0.31, "HSE06-D3(BJ)": 0.23, "optB88-vdW": 0.31, "rev-vdW-DF2": 0.46, "ωB97M-V": 0.14}, "agreement": "The slab's 5 methods with dispersion agree on the sign, and span 0.32 eV, or 103% of r²SCAN+rVV10's value."}], "states": [{"state": "the reaction's top", "energy_eV": -0.03, "lengths_Å": {"Hf110–N91": 2.18, "N91–H92": 1.49, "Hf110–Cl111": 3.94, "H92–Cl111": 1.46}, "height_of_its_Hf_above_the_undisturbed_layer's_highest_heavy_atom_Å": -0.2, "bonded_neighbours_Å": {"N91": "H93 1.02, Si62 1.76, Hf110 2.18", "H92": "Cl111 1.46", "Hf110": "N91 2.18, O106 2.21, Cl113 2.30, Cl112 2.34, Cl114 2.37", "Cl111": "H92 1.46"}, "bader_charges_e": {"N91": -1.71, "H92": 0.41, "Hf110": 2.5, "Cl111": -0.56}, "gap_eV": {"r²SCAN+rVV10": 3.39, "HSE06-D3(BJ)": 4.45}, "dipole_e_Å": -0.88}, {"state": "the products on the surface", "energy_eV": -0.18, "lengths_Å": {"Hf110–N91": 2.05, "N91–H92": 3.38, "Hf110–Cl111": 4.35, "H92–Cl111": 1.32}, "height_of_its_Hf_above_the_undisturbed_layer's_highest_heavy_atom_Å": -0.2, "bonded_neighbours_Å": {"N91": "H93 1.03, Si62 1.73, Hf110 2.05", "H92": "Cl111 1.32", "Hf110": "N91 2.05, O106 2.23, Cl112 2.35, Cl114 2.37, Cl113 2.38", "Cl111": "H92 1.32"}, "bader_charges_e": {"N91": -1.76, "H92": 0.37, "Hf110": 2.51, "Cl111": -0.41}, "gap_eV": {"r²SCAN+rVV10": 3.46, "HSE06-D3(BJ)": 4.53}, "dipole_e_Å": -0.73}, {"state": "the surface without what leaves", "energy_eV": 0.31, "lengths_Å": {"Hf110–N91": 2.07}, "height_of_its_Hf_above_the_undisturbed_layer's_highest_heavy_atom_Å": -0.2, "bonded_neighbours_Å": {"N91": "H93 1.03, Si62 1.72, Hf110 2.07", "Hf110": "N91 2.07, O106 2.23, Cl113 2.33, Cl112 2.36, Cl114 2.38"}, "bader_charges_e": {"N91": -1.77, "Hf110": 2.5}, "gap_eV": {"r²SCAN+rVV10": 3.67, "HSE06-D3(BJ)": 4.74}, "dipole_e_Å": -0.86}]}, {"sort": "an attack at the O that anchors the inhibitor, with a ligand going to the face's Si", "equation": "[CHO₂]* + HfCl₄ → Cl* + [CHO₂]HfCl₃", "outcome": "DFT converged a saddle. On the way in between the inhibitors, the potential found no hump that lay above both its own top of the reaction and a level 1.1 eV under the gas.", "doubts": ["Some of these results are doubtful; see the notes after them."], "values": [{"quantity": "energy of the saddle, from the layer and the gas apart", "eV": {"r²SCAN+rVV10": -0.24, "HSE06-D3(BJ)": -0.31, "optB88-vdW": -0.24, "rev-vdW-DF2": -0.08, "ωB97M-V": -0.43}, "agreement": "The slab's 5 methods with dispersion agree on the sign, and span 0.35 eV, or 146% of r²SCAN+rVV10's value."}, {"quantity": "barrier, from the bound precursor to the saddle", "eV": {"r²SCAN+rVV10": 1.34, "HSE06-D3(BJ)": 1.23, "optB88-vdW": 1.26, "rev-vdW-DF2": 1.21, "ωB97M-V": 1.24}, "agreement": "The slab's 5 methods with dispersion span 0.13 eV, or 10% of r²SCAN+rVV10's value."}, {"quantity": "reaction energy with all the products on the surface, from the layer and the gas apart", "eV": {"r²SCAN+rVV10": -0.84, "HSE06-D3(BJ)": -1.0, "optB88-vdW": -0.82, "rev-vdW-DF2": -0.63, "ωB97M-V": -1.0}, "agreement": "The slab's 5 methods with dispersion agree on the sign, and span 0.37 eV, or 44% of r²SCAN+rVV10's value."}, {"quantity": "reaction energy with its last product in the gas, from the layer and the gas apart", "eV": {"r²SCAN+rVV10": 0.28, "HSE06-D3(BJ)": 0.28, "optB88-vdW": 0.33, "rev-vdW-DF2": 0.29, "ωB97M-V": 0.31}, "agreement": "The slab's 5 methods with dispersion agree on the sign, and span 0.05 eV, or 18% of r²SCAN+rVV10's value."}], "states": [{"state": "the reaction's top", "energy_eV": -0.24, "lengths_Å": {"Hf110–O104": 2.25, "Cl111–Si71": 2.39, "Hf110–Cl111": 2.55, "O104–Si71": 2.75}, "height_of_its_Hf_above_the_undisturbed_layer's_highest_heavy_atom_Å": -0.2, "other_changes_among_the_surface's_own_bonds": "Si71–O106 formed", "bonded_neighbours_Å": {"Si71": "N66 1.75, N58 1.79, N70 1.91, O106 1.99, Cl111 2.39", "O104": "C103 1.27, Hf110 2.25", "Hf110": "O102 2.25, O104 2.25, Cl112 2.37, Cl114 2.40, Cl113 2.47, Cl111 2.55, N70 2.49, C103 2.61", "Cl111": "Si71 2.39, Hf110 2.55"}, "bader_charges_e": {"Si71": 3.08, "O104": -1.27, "Hf110": 2.53, "Cl111": -0.68}, "gap_eV": {"r²SCAN+rVV10": 2.66, "HSE06-D3(BJ)": 3.75}, "dipole_e_Å": -0.83}, {"state": "the products on the surface", "energy_eV": -0.84, "lengths_Å": {"Hf110–O104": 2.25, "Cl111–Si71": 2.1, "Hf110–Cl111": 2.8, "O104–Si71": 3.16}, "height_of_its_Hf_above_the_undisturbed_layer's_highest_heavy_atom_Å": -0.3, "bonded_neighbours_Å": {"Si71": "N66 1.71, N58 1.76, N70 1.83, Cl111 2.10", "O104": "C103 1.27, Hf110 2.25", "Hf110": "O102 2.21, O104 2.25, Cl112 2.35, Cl114 2.41, Cl113 2.49, Cl111 2.80, N70 2.37, C103 2.59", "Cl111": "Si71 2.10, Hf110 2.80"}, "bader_charges_e": {"Si71": 3.12, "O104": -1.26, "Hf110": 2.53, "Cl111": -0.75}, "gap_eV": {"r²SCAN+rVV10": 3.45, "HSE06-D3(BJ)": 4.5}, "dipole_e_Å": -1.02}, {"state": "the surface without what leaves", "energy_eV": 0.28, "lengths_Å": {"Cl111–Si71": 2.05}, "bonded_neighbours_Å": {"Si71": "N66 1.73, N70 1.76, N58 1.80, Cl111 2.05", "Cl111": "Si71 2.05"}, "bader_charges_e": {"Si71": 3.13, "Cl111": -0.78}, "gap_eV": {"r²SCAN+rVV10": 4.04, "HSE06-D3(BJ)": 5.05}, "dipole_e_Å": -0.49}], "positions_Å": {"the reaction's top": "N58 -0.27 1.36 12.29; N66 2.17 2.68 12.56; N70 2.38 -0.03 13.43; Si71 1.18 1.45 13.32; C103 3.31 2.43 16.32; O104 3.19 2.00 15.13; O106 0.41 2.88 14.47; Hf110 2.94 -0.11 15.86; Cl111 0.50 0.48 15.40; Cl112 2.15 -1.00 17.90; Cl113 3.02 -2.49 15.19; Cl114 5.33 -0.17 15.67"}, "notes_on_the_results": {"doubts": ["Its saddle wasn't followed down to the reactants and the products.", "Its saddle is so flat that the precursor's and the reacting atoms' vibrations show no unstable mode, so it may be only a shoulder."]}}], "rates": {"celsius": [150, 250, 350], "gas_pressure_Pa": 10, "log10_collisions_with_a_site_per_second": [4.2, 4.1, 4.1], "the_whole_molecule": {"vibrations": "estimated", "entropy_of_adsorption_J_per_mol_K_at_250_C_and_1_bar": -191, "desorption": {"log10_prefactor_per_second_at_250_C": 17.9, "arrhenius_activation_energy_eV_at_250_C": {"r²SCAN+rVV10": 1.61, "rev-vdW-DF2": 1.32, "optB88-vdW": 1.54, "HSE06-D3(BJ)": 1.57, "ωB97M-V": 1.71}, "log10_rate_constant_per_second": {"r²SCAN+rVV10": [-1.4, 2.3, 4.8], "rev-vdW-DF2": [2.2, 5.2, 7.2], "optB88-vdW": [-0.4, 3.1, 5.4], "HSE06-D3(BJ)": [-0.9, 2.7, 5.2], "ωB97M-V": [-2.5, 1.4, 4.1], "spread": [4.7, 3.8, 3.1]}}, "log10_share_of_sites_taken_if_it_did_not_react": {"r²SCAN+rVV10": [0.0, 0.0, -0.8], "rev-vdW-DF2": [0.0, -1.1, -3.1], "optB88-vdW": [0.0, 0.0, -1.4], "HSE06-D3(BJ)": [0.0, 0.0, -1.1], "ωB97M-V": [0.0, 0.0, -0.3], "spread": [0.0, 1.1, 2.8]}}, "reactions": [{"equation": "N–H* + HfCl₄ → N–HfCl₃* + HCl", "vibrations": "calculated and from the clean face and estimated", "over_its_transition_state_from_the_bound_molecule": {"log10_prefactor_per_second_at_250_C": 13.1, "log10_rate_constant_per_second": {"r²SCAN+rVV10": [-5.3, -1.8, 0.6], "rev-vdW-DF2": [-4.3, -1.0, 1.3], "optB88-vdW": [-4.5, -1.2, 1.1], "HSE06-D3(BJ)": [-4.5, -1.1, 1.2], "ωB97M-V": [-6.1, -2.5, 0.1], "spread": [1.8, 1.5, 1.2]}}, "log10_rate_per_site_per_second_if_it_were_the_only_reaction": {"r²SCAN+rVV10": [-6.7, -2.5, -0.6], "rev-vdW-DF2": [-5.1, -2.4, -2.0], "optB88-vdW": [-5.8, -1.8, -0.6], "HSE06-D3(BJ)": [-5.3, -1.5, -0.1], "ωB97M-V": [-6.3, -2.5, -0.3], "spread": [1.6, 1.0, 1.9]}}, {"equation": "[CHO₂]* + HfCl₄ → Cl* + [CHO₂]HfCl₃, where the inhibitor's group is in square brackets", "vibrations": "estimated", "over_its_transition_state_from_the_bound_molecule": {"log10_prefactor_per_second_at_250_C": 13.1, "arrhenius_activation_energy_eV_at_250_C": {"r²SCAN+rVV10": 1.39, "rev-vdW-DF2": 1.25, "optB88-vdW": 1.31, "HSE06-D3(BJ)": 1.28, "ωB97M-V": 1.29}, "log10_rate_constant_per_second": {"r²SCAN+rVV10": [-3.4, -0.3, 1.9], "rev-vdW-DF2": [-1.8, 1.1, 3.0], "optB88-vdW": [-2.5, 0.5, 2.5], "HSE06-D3(BJ)": [-2.1, 0.8, 2.8], "ωB97M-V": [-2.2, 0.7, 2.7], "spread": [1.6, 1.4, 1.1]}}, "log10_reverse_rate_constant_per_second": {"r²SCAN+rVV10": [5.5, 6.9, 7.9], "rev-vdW-DF2": [6.0, 7.4, 8.3], "optB88-vdW": [5.7, 7.1, 8.1], "HSE06-D3(BJ)": [4.4, 6.0, 7.2], "ωB97M-V": [5.8, 7.2, 8.1], "spread": [1.6, 1.4, 1.1]}, "desorption_of_its_by_product": {"log10_prefactor_per_second_at_250_C": 18.8, "arrhenius_activation_energy_eV_at_250_C": {"r²SCAN+rVV10": 1.15, "rev-vdW-DF2": 0.95, "optB88-vdW": 1.18, "HSE06-D3(BJ)": 1.31, "ωB97M-V": 1.34}, "log10_rate_constant_per_second": {"r²SCAN+rVV10": [5.1, 7.8, 9.5], "rev-vdW-DF2": [7.5, 9.7, 11.1], "optB88-vdW": [4.8, 7.5, 9.3], "HSE06-D3(BJ)": [3.2, 6.2, 8.2], "ωB97M-V": [2.8, 5.9, 8.0], "spread": [4.7, 3.8, 3.1]}}, "log10_chance_that_a_colliding_molecule_reacts_before_it_leaves": {"r²SCAN+rVV10": [-2.5, -2.6, -2.9], "rev-vdW-DF2": [-3.9, -4.1, -4.2], "optB88-vdW": [-3.0, -2.7, -2.9], "HSE06-D3(BJ)": [-2.4, -2.1, -2.4], "ωB97M-V": [-2.7, -2.0, -1.8], "spread": [1.5, 2.1, 2.4]}, "log10_rate_per_site_per_second_if_it_were_the_only_reaction": {"r²SCAN+rVV10": [-3.9, -0.3, 1.1], "rev-vdW-DF2": [-1.8, 0.0, -0.1], "optB88-vdW": [-3.4, 0.3, 1.1], "HSE06-D3(BJ)": [-3.3, 0.6, 1.6], "ωB97M-V": [-5.2, -0.6, 2.0], "spread": [3.4, 1.2, 2.1]}}]}}, "run_times": ["annealing of the layer with the learned potential PET-MAD and D3(BJ), 2 runs (109 to 110 atoms): 319 to 993 s each on 16 vCPUs (AMD EPYC, Intel Xeon).", "search for the precursor's poses on the layer with the learned potential PET-MAD and D3(BJ), 2 runs (114 to 115 atoms): 766 to 803 s each on 16 vCPUs (AMD EPYC).", "search for the precursor's reaction in the layer with the learned potential PET-MAD and D3(BJ), 4 runs (114 to 115 atoms): 1,738 to 2,656 s each on 16 vCPUs (AMD EPYC, Intel Xeon).", "r²SCAN+rVV10 relaxation of a molecule in the DFT code, with the learned potential PET-MAD choosing the steps, 4 runs (2 to 8 atoms): 15 to 164 s each on 8 vCPUs (AMD EPYC, Intel Xeon).", "r²SCAN+rVV10 single point of a molecule in the DFT code, with a search for lower electronic states, 4 runs (2 to 8 atoms): 16 to 105 s each on 8 vCPUs (AMD EPYC, Intel Xeon).", "r²SCAN+rVV10 relaxation, with the learned potential PET-MAD choosing the steps, 17 runs (106 to 115 atoms): 22 to 218 s each on 16 vCPUs (AMD EPYC, Intel Xeon).", "anneals by molecular dynamics, and relaxations with a learned potential, and not DFT, 6 runs (114 to 115 atoms): 123 to 216 s each on one shared H100.", "r²SCAN+rVV10 single point, with a search for lower electronic states, 16 runs (106 to 115 atoms): 41 to 230 s each on 16 vCPUs (AMD EPYC, Intel Xeon).", "r²SCAN+rVV10 search for a saddle in the DFT code, with the learned potential PET-MAD choosing the steps, 6 runs (114 to 115 atoms): 97 to 401 s each on 16 vCPUs (AMD EPYC, Intel Xeon).", "rev-vdW-DF2 single point, with a search for lower electronic states, 2 runs (109 to 110 atoms): 44 to 125 s each on 16 vCPUs (Intel Xeon).", "optB88-vdW single point, with a search for lower electronic states, 2 runs (109 to 110 atoms): 33 to 37 s each on 16 vCPUs (AMD EPYC, Intel Xeon).", "HSE06-D3(BJ) single point, with a search for lower electronic states, 2 runs (109 to 110 atoms): 125 to 270 s each on 16 vCPUs (AMD EPYC, Intel Xeon).", "ωB97M-V single point, with a search for lower electronic states, 2 runs (109 to 110 atoms): 459 to 741 s each on 16 vCPUs (AMD EPYC).", "rev-vdW-DF2 single point of a molecule in the DFT code, with a search for lower electronic states, 4 runs (2 to 8 atoms): 15 to 53 s each on 8 vCPUs (AMD EPYC, Intel Xeon).", "optB88-vdW single point of a molecule in the DFT code, with a search for lower electronic states, 4 runs (2 to 8 atoms): 11 to 60 s each on 8 vCPUs (AMD EPYC, Intel Xeon).", "HSE06-D3(BJ) single point of a molecule in the DFT code, with a search for lower electronic states, 3 runs (2 to 8 atoms): 14 to 52 s each on 8 vCPUs (AMD EPYC, Intel Xeon).", "ωB97M-V single point of a molecule in the DFT code, with a search for lower electronic states, 3 runs (2 to 8 atoms): 35 to 200 s each on 8 vCPUs (AMD EPYC, Intel Xeon).", "HSE06-D3(BJ) single point of a molecule in the DFT code, with a search for lower electronic states (8 atoms): 27 s on 16 vCPUs (AMD EPYC).", "ωB97M-V single point of a molecule in the DFT code, with a search for lower electronic states (8 atoms): 89 s on 16 vCPUs (AMD EPYC).", "rev-vdW-DF2 single points on 7 structures in the DFT code, with a search for lower electronic states, 2 runs (114 to 115 atoms): 218 to 336 s each on 16 vCPUs (AMD EPYC).", "optB88-vdW single points on 7 structures in the DFT code, with a search for lower electronic states, 2 runs (114 to 115 atoms): 217 to 442 s each on 16 vCPUs (AMD EPYC, Intel Xeon).", "HSE06-D3(BJ) single points on 7 structures in the DFT code, with a search for lower electronic states, 2 runs (114 to 115 atoms): 1,449 to 1,829 s each on 16 vCPUs (AMD EPYC, Intel Xeon).", "ωB97M-V single points on 7 structures in the DFT code, with a search for lower electronic states, 2 runs (114 to 115 atoms): 3,882 to 7,374 s each on 16 vCPUs (AMD EPYC, Intel Xeon).", "r²SCAN+rVV10 force constants by finite differences in the DFT code, 8 runs (109 to 115 atoms): 108 to 1,406 s each on 16 vCPUs (AMD EPYC, Intel Xeon).", "r²SCAN+rVV10 force constants by finite differences in the DFT code (5 atoms): 127 s on 8 vCPUs (AMD EPYC)."]}